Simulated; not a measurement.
{"formula": "MgIn5", "space_group": "P-6m2", "property": "Bader charges", "method": {"name": "r²SCAN, with Bader's analysis of the density", "program": "our DFT code", "known_error": "In our tests on over 100 crystals, our DFT code's and VASP's mean charges of an element differed by 0.01 e in the median, and by about 0.3 e at most, in perchlorates, where our DFT code's match a calculation with all the electrons."}, "notes": ["Sites are numbered by element in the order of the structure's list, and are given only where an element's atoms differ by 0.05 e or more.", "A Bader charge is not an oxidation state: in a salt it's usually smaller, and in an alloy it also counts how the atoms share the space.", "Our own script averages the atoms' charges, and gives any maximum of the density on a bond between two like atoms of a non-metal or metalloid to those atoms.", "Electrons between the atoms, as in an electride, count as an atom's unless the density has a maximum there."], "caution": "The crystal's structure or ground state is in some doubt; see the notes after the results.", "values": {"mean_charges_e": {"Mg": 1.26, "In": -0.25}, "charges_of_unlike_sites_e": {"In1": 0.03, "In2": 0.0, "In3": -0.65}, "mean_basin_volumes_Å3": {"Mg": 10.3, "In": 28.5}}, "structure": {"cell": {"a": 3.341, "c": 15.8}, "sites": [["Mg", "1a", 0, 0, 0], ["In", "1d", "1/3", "2/3", 0.5], ["In", "2g", 0, 0, 0.3244], ["In", "2h", "1/3", "2/3", 0.1554]], "relaxed_in": "r²SCAN", "starting_structure": "a calculated one from the Materials Project"}, "ground_state": {"method": "r²SCAN", "program": "our DFT code", "energy_above_hull_meV_per_atom": 54, "magnetic_order": "none"}, "notes_on_the_results": {"notes": ["The remaining notes are on the crystal's structure and ground state.", "Another structure of this formula, one from Alexandria in space group Cmmm, lies 25 meV per atom below the crystal."]}, "run_times": {"this_property": ["Our DFT code, r²SCAN single point with Bader charges (6 atoms, 900 k-points): 31 s on 4 vCPUs (Intel Xeon)."]}}